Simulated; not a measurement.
{"formula": "Ti2PdZn", "space_group": "I4/mmm", "property": "electric field gradients and quadrupole couplings", "method": {"name": "r²SCAN", "program": "our DFT code", "known_error": "In our tests on 74 crystals, none a known magnet or with a U, 83 quadrupole couplings lay typically 10% from the measured ones, but small ones can be far off, and in four salts with nearly degenerate d orbitals Fe's Mössbauer splittings were mostly 1.6 to 3 times too large."}, "notes": ["The gradients are for atoms at rest. Vzz is the tensor's principal value of largest size. A coupling is the size of eQVzz/h, for the isotope's tabulated quadrupole moment Q (Stone, IAEA, INDC(NDS)-0833, 2021).", "The gradient at Pd is what is left of large parts that cancel. In our repeats of gradients over 0.3 × 10²¹ V/m² that passed our other checks, our DFT code's and VASP's sizes differed by over a quarter at 3 of 36 sites of Pd and 12 of 55 of Pt.", "The gradients are those of the magnetic state, whose order, uneven filling of the orbitals or slight distortion can give a site a gradient or an asymmetry that the structure's symmetry forbids. Where it makes a site's atoms differ, the largest is given. An NQR line leaves out the hyperfine field of that order, which would split it.", "The remaining notes are on the crystal's structure and ground state.", "r²SCAN can give a metal moments that are too large, or that the real one lacks, and can choose the wrong order."], "caution": "Some of these results are doubtful; see the notes after them.", "values": {"sites": {"Ti": {"Vzz_1e21_V_per_m2": 1.35, "asymmetry": 0.0, "isotope": "49Ti", "quadrupole_coupling_size_MHz": 8.08, "highest_NQR_line_MHz": 1.73}, "Pd": {"Vzz_1e21_V_per_m2": -7.62, "asymmetry": 0.0, "isotope": "105Pd", "quadrupole_coupling_size_MHz": 122, "highest_NQR_line_MHz": 36.5}, "Zn": {"Vzz_1e21_V_per_m2": -4.21, "asymmetry": 0.0, "Vzz_axis": "along c", "isotope": "67Zn", "quadrupole_coupling_size_MHz": 12.4, "highest_NQR_line_MHz": 3.73}}}, "structure": {"cell": {"a": 3.931, "c": 7.992}, "sites": [["Ti", "4d", 0, 0.5, 0.25], ["Pd", "2a", 0, 0, 0], ["Zn", "2b", 0, 0, 0.5]], "relaxed_in": "r²SCAN", "starting_structure": "a calculated one from the Open Quantum Materials Database"}, "ground_state": {"method": "r²SCAN", "program": "our DFT code", "energy_above_hull_meV_per_atom": 50, "magnetic_order": "antiferromagnetic"}, "notes_on_the_results": {"notes": ["At Ti and Pd, a coarser mesh of k-points may change the gradient by up to a quarter, or by 0.04 × 10²¹ V/m² where it is small."]}, "run_times": {"this_property": ["Our DFT code, r²SCAN single point with electric field gradients, 2 runs (8 atoms, spin-polarised): 24 s (1,536 k-points) and 32 s (3,150 k-points) on 16 vCPUs (AMD EPYC)."]}}